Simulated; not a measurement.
{"series": "Ions by the loss of NMe2 from Ta(NtBu)(NMe2)ₙ, in the gas", "what_changes": "the number of NMe2 ligands, n", "about": "These values are gathered from the members' own records, and the series may have further members that aren't given here. A pair of members is compared in the methods that have both. The methods disagree on it if two put it in opposite orders, each by more than any stated margin, and it's otherwise too close to tell if one is within that margin. Signs are counted likewise. A percentage is null where the mean size is within the margin. Agreement between methods doesn't show that they're right.", "quantities": [{"quantity": "the threshold at 0 K of dissociative attachment, with the electron on what is lost, in eV", "methods_and_checks": ["A threshold is the least energy that an electron has to bring for the parts at rest, with no barrier or resonance calculated, and a negative one means that the step gives out energy. Single points in PySCF, in a triple-zeta basis with diffuse functions (quadruple zeta for CCSD(T)), on ωB97X-D3(BJ) structures, with a shared spin–orbit shift and, unless the value is vertical, zero-point energy. A member may never have been made. Each ion has the lowest form that any start reached. Other isomers weren't searched for, and may lie lower. Thresholds of attachment aren't checked against measurements."], "members": [{"member": "e⁻ + Ta(NtBu)(NMe2) → Ta(NtBu) + NMe2⁻", "ωB97M-V": 3.2, "PBE0-D3(BJ)": 3.29, "r²SCAN-D4": 3.35, "B2GP-PLYP-D3(BJ)": 3.39}, {"member": "e⁻ + Ta(NtBu)(NMe2)2 → Ta(NtBu)(NMe2) + NMe2⁻", "ωB97M-V": 3.46, "PBE0-D3(BJ)": 3.54, "r²SCAN-D4": 3.53, "B2GP-PLYP-D3(BJ)": 3.5}, {"member": "e⁻ + Ta(NtBu)(NMe2)3 → Ta(NtBu)(NMe2)2 + NMe2⁻", "ωB97M-V": 3.52, "PBE0-D3(BJ)": 3.47, "r²SCAN-D4": 3.35, "B2GP-PLYP-D3(BJ)": 3.65}], "agreement": {"margin": 0.05, "all methods": {"on_each_member's_sign": {"agree": 3, "disagree": 0}, "on_each_pair's_order": {"agree": 1, "disagree": 1, "too_close_to_tell": 1}}, "PBE0-D3(BJ) against ωB97M-V": {"on_each_member's_sign": {"agree": 3, "disagree": 0}, "on_each_pair's_order": {"agree": 2, "disagree": 1}, "mean_difference": 0.04, "mean_absolute_difference_as_percent_of_the_mean_size": 2.2, "mean_absolute_difference_in_changes_between_members_as_percent_of_their_mean_size": 43.7}, "r²SCAN-D4 against ωB97M-V": {"on_each_member's_sign": {"agree": 3, "disagree": 0}, "on_each_pair's_order": {"agree": 1, "disagree": 1, "too_close_to_tell": 1}, "mean_difference": 0.0167, "mean_absolute_difference_as_percent_of_the_mean_size": 3.8, "mean_absolute_difference_in_changes_between_members_as_percent_of_their_mean_size": 100.0}, "B2GP-PLYP-D3(BJ) against ωB97M-V": {"on_each_member's_sign": {"agree": 3, "disagree": 0}, "on_each_pair's_order": {"agree": 3, "disagree": 0}, "mean_difference": 0.12, "mean_absolute_difference_as_percent_of_the_mean_size": 3.5, "mean_absolute_difference_in_changes_between_members_as_percent_of_their_mean_size": 46.9}}}, {"quantity": "the threshold at 0 K of dissociative ionisation, in eV", "methods_and_checks": ["A threshold is the least energy that an electron has to bring for the parts at rest, with no barrier or resonance calculated, and a negative one means that the step gives out energy. Single points in PySCF, in a triple-zeta basis with diffuse functions (quadruple zeta for CCSD(T)), on ωB97X-D3(BJ) structures, with a shared spin–orbit shift and, unless the value is vertical, zero-point energy. A member may never have been made. Each ion has the lowest form that any start reached. Other isomers weren't searched for, and may lie lower. The check that follows covers only the members that are marked as within it. On 16 measured thresholds of dissociative ionisation (of halomethanes, three hydrides and three carbonyls), ωB97M-V is off by a mean of 0.25 eV (2.1%), which passes the limit of 3% that was set beforehand, as do its trends."], "members": [{"member": "e⁻ + Ta(NtBu)(NMe2) → Ta(NtBu)⁺ + NMe2 + 2 e⁻", "note": "The methods disagree on the spin of Ta(NtBu)⁺: the triplet is lower in PBE0-D3(BJ) and r²SCAN-D4, by up to 0.06 eV. The relaxed Ta(NtBu)⁺ is taken as the singlet in every method. In ωB97M-V, Ta(NtBu)⁺ is a mixture of spins (⟨S²⟩ is 0.63, against 0.00 for a pure singlet), and no energy is corrected for that.", "ωB97M-V": 10.55, "PBE0-D3(BJ)": 10.43, "r²SCAN-D4": 10.39, "B2GP-PLYP-D3(BJ)": 10.63}, {"member": "e⁻ + Ta(NtBu)(NMe2)2 → Ta(NtBu)(NMe2)⁺ + NMe2 + 2 e⁻", "ωB97M-V": 10.05, "PBE0-D3(BJ)": 9.8, "r²SCAN-D4": 9.73, "B2GP-PLYP-D3(BJ)": 9.89}, {"member": "e⁻ + Ta(NtBu)(NMe2)3 → Ta(NtBu)(NMe2)2⁺ + NMe2 + 2 e⁻", "ωB97M-V": 9.94, "PBE0-D3(BJ)": 9.7, "r²SCAN-D4": 9.58, "B2GP-PLYP-D3(BJ)": 9.79}], "agreement": {"margin": 0.05, "all methods": {"on_each_member's_sign": {"agree": 3, "disagree": 0}, "on_each_pair's_order": {"agree": 3, "disagree": 0}}, "PBE0-D3(BJ) against ωB97M-V": {"on_each_member's_sign": {"agree": 3, "disagree": 0}, "on_each_pair's_order": {"agree": 3, "disagree": 0}, "mean_difference": -0.203, "mean_absolute_difference_as_percent_of_the_mean_size": 2.0, "mean_absolute_difference_in_changes_between_members_as_percent_of_their_mean_size": 21.3}, "r²SCAN-D4 against ωB97M-V": {"on_each_member's_sign": {"agree": 3, "disagree": 0}, "on_each_pair's_order": {"agree": 3, "disagree": 0}, "mean_difference": -0.28, "mean_absolute_difference_as_percent_of_the_mean_size": 2.8, "mean_absolute_difference_in_changes_between_members_as_percent_of_their_mean_size": 32.8}, "B2GP-PLYP-D3(BJ) against ωB97M-V": {"on_each_member's_sign": {"agree": 3, "disagree": 0}, "on_each_pair's_order": {"agree": 3, "disagree": 0}, "mean_difference": -0.0767, "mean_absolute_difference_as_percent_of_the_mean_size": 1.3, "mean_absolute_difference_in_changes_between_members_as_percent_of_their_mean_size": 39.3}}}, {"quantity": "the threshold at 0 K of dissociative attachment, with the electron on what remains, in eV", "methods_and_checks": ["A threshold is the least energy that an electron has to bring for the parts at rest, with no barrier or resonance calculated, and a negative one means that the step gives out energy. Single points in PySCF, in a triple-zeta basis with diffuse functions (quadruple zeta for CCSD(T)), on ωB97X-D3(BJ) structures, with a shared spin–orbit shift and, unless the value is vertical, zero-point energy. A member may never have been made. Each ion has the lowest form that any start reached. Other isomers weren't searched for, and may lie lower. Thresholds of attachment aren't checked against measurements."], "members": [{"member": "e⁻ + Ta(NtBu)(NMe2) → Ta(NtBu)⁻ + NMe2", "note": "In the reference determinant of B2GP-PLYP-D3(BJ), Ta(NtBu)⁻ is a mixture of spins (⟨S²⟩ is 2.39, against 2.00 for a pure triplet), which makes B2GP-PLYP-D3(BJ) less sure.", "ωB97M-V": 3.25, "PBE0-D3(BJ)": 3.14, "r²SCAN-D4": 3.12, "B2GP-PLYP-D3(BJ)": 3.63}, {"member": "e⁻ + Ta(NtBu)(NMe2)2 → Ta(NtBu)(NMe2)⁻ + NMe2", "ωB97M-V": 3.26, "PBE0-D3(BJ)": 3.36, "r²SCAN-D4": 3.37, "B2GP-PLYP-D3(BJ)": 3.48}, {"member": "e⁻ + Ta(NtBu)(NMe2)3 → Ta(NtBu)(NMe2)2⁻ + NMe2", "ωB97M-V": 3.47, "PBE0-D3(BJ)": 3.44, "r²SCAN-D4": 3.32, "B2GP-PLYP-D3(BJ)": 3.58}], "agreement": {"margin": 0.05, "all methods": {"on_each_member's_sign": {"agree": 3, "disagree": 0}, "on_each_pair's_order": {"agree": 0, "disagree": 1, "too_close_to_tell": 2}}, "PBE0-D3(BJ) against ωB97M-V": {"on_each_member's_sign": {"agree": 3, "disagree": 0}, "on_each_pair's_order": {"agree": 2, "disagree": 0, "too_close_to_tell": 1}, "mean_difference": -0.0133, "mean_absolute_difference_as_percent_of_the_mean_size": 2.4, "mean_absolute_difference_in_changes_between_members_as_percent_of_their_mean_size": 95.5}, "r²SCAN-D4 against ωB97M-V": {"on_each_member's_sign": {"agree": 3, "disagree": 0}, "on_each_pair's_order": {"agree": 1, "disagree": 0, "too_close_to_tell": 2}, "mean_difference": -0.0567, "mean_absolute_difference_as_percent_of_the_mean_size": 3.9, "mean_absolute_difference_in_changes_between_members_as_percent_of_their_mean_size": 118.2}, "B2GP-PLYP-D3(BJ) against ωB97M-V": {"on_each_member's_sign": {"agree": 3, "disagree": 0}, "on_each_pair's_order": {"agree": 1, "disagree": 0, "too_close_to_tell": 2}, "mean_difference": 0.237, "mean_absolute_difference_as_percent_of_the_mean_size": 7.1, "mean_absolute_difference_in_changes_between_members_as_percent_of_their_mean_size": 122.7}}}]}